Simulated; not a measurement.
{"formula": "Co5SiB2", "space_group": "I4/mcm", "property": "orbital make-up of the electronic states", "method": {"name": "r²SCAN, with Löwdin's projections of the states", "program": "our DFT code", "known_error": "In our tests on 61 crystals, our DFT code and VASP agreed within 0.05 eV on a centre and 1 point on a share nine times in ten, but another choice of orbitals often changes a share by 10 to 60% of itself, and typically moves a centre by 0.1 eV, or by 0.3 for an early metal's d and 0.7 for a metal's p."}, "notes": ["Our DFT code projects the states on free atoms' orbitals, made orthogonal by Löwdin's method, and our own script averages over energy, so counts and shares are approximate.", "A shell's centre is the mean energy of the middle 80% of its filled states, over all its element's atoms, and its marks are the means around their 10% and 90% points. Its count includes its share of the bonds, so a formally empty shell has one too.", "Energies are from the Fermi level, and states are counted down to −12 eV, or −17 for Si 3p and B 2p. A shell may have gaps between its marks, so its centre is a mean and needn't be a level. Weight in a distant band can pull a mark far out, and the centre too.", "Densities of states are of both spins, and are converged to about 5%, except beside narrow peaks and in dips. Those at the Fermi level are averaged over about 0.1 eV, so beside a steep edge they take in its tail.", "The rest of the states lies in shells that aren't named, such as most elements' outer s, or in no orbital, as between the atoms. Most metals' empty p shells aren't projected on, so their neighbours' counts and shares take in part of that weight.", "The remaining notes are on the crystal's structure and ground state.", "r²SCAN puts the magnetic metals Cr, Fe and Co too low in energy beside many of their compounds, so one that has been made can seem unstable, most of all where that element is among its competing phases.", "r²SCAN can give a metal moments that are too large, or that the real one lacks, and can choose the wrong order."], "caution": "The crystal's structure or ground state is in some doubt; see the notes after the results.", "structure": {"cell": {"a": 5.504, "c": 9.757}, "sites": [["Co", "4c", 0, 0, 0], ["Co", "16l", 0.1624, 0.6624, 0.137], ["Si", "4a", 0, 0, 0.25], ["B", "8h", 0.3727, 0.8727, 0]], "relaxed_in": "r²SCAN", "starting_structure": "a calculated one, made by putting other elements into a structure from the Materials Project or the Crystallography Open Database and relaxing it with the learned potential PET-OMat"}, "values": {"filled_shells": {"Co 3d": {"electrons_per_atom": 7.8, "centre_eV": -2.65, "lower_mark_eV": -5.2, "upper_mark_eV": -0.7}, "Si 3p": {"electrons_per_atom": 3.1, "centre_eV": -4.91, "lower_mark_eV": -7.6, "upper_mark_eV": -2.2}, "B 2p": {"electrons_per_atom": 2.7, "centre_eV": -5.27, "lower_mark_eV": -9.1, "upper_mark_eV": -2.2}}, "states_at_the_fermi_level_per_eV_per_atom": 0.35, "mean_states_per_eV_per_atom_in_ranges_from_the_fermi_level": {"−1.5 to 0 eV": 0.85, "−0.3 to 0 eV": 0.46, "0 to 0.3 eV": 0.29, "0 to 1.5 eV": 0.57}, "shares_at_the_fermi_level_percent": {"Co 3d": 78, "B 2p": 11, "Si 3p": 5, "the rest": 6}, "states_at_the_fermi_level_per_eV_per_atom_of_its_element": {"Co 3d": 0.44, "Si 3p": 0.14, "B 2p": 0.16}}, "ground_state": {"method": "r²SCAN", "program": "our DFT code", "energy_above_hull_meV_per_atom": 17, "magnetic_order": "ferromagnetic", "kind_of_order_is_decided_in_this_method": false}, "notes_on_the_results": {"notes": ["Within 1.5 eV of the Fermi level the density of states, per eV and atom and averaged over about 0.1 eV, is highest (1.33) at the lower end of that range. Within 1.5 eV of the Fermi level it is lowest (0.27) at +0.15 eV.", "The remaining notes are on the crystal's structure and ground state.", "The magnetic order is undecided, since the lowest states are too close to rank with confidence."]}, "run_times": {"this_property": ["Our DFT code, r²SCAN single point with density of states (16 atoms, 8×8×8 k-mesh, 14×14×14 k-mesh for the density of states, spin-polarised): 62 s on 16 vCPUs (AMD EPYC)."]}}